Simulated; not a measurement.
{"formula": "Y6P2Se3S", "space_group": "C2/m", "property": "relaxed structure and formation energy", "method": {"name": "r²SCAN", "program": "dft", "known_error": "On compounds other than oxides and halides in our tests, it missed measured formation enthalpies by 0.06 eV per atom and volumes by 1.6% on average. Its competing phases and elements may have used one too. Put on one zero, their energies agreed within 0.13 meV per atom in nine of ten, but about one magnetic run in fifty ended in another state."}, "notes": ["A learned potential took the relaxation's first steps, and DFT finished it. No distortion of lower symmetry was looked for, except any that an order of spins or orbitals brings, so the crystal may be unstable against one.", "The hull is built from a list of measured and predicted phases of these elements, in the same method. Most of those were relaxed by a learned potential and then loosely by DFT, which in a few left the potential's cell as it was.", "In our tests the cohesive energies of 22 transition metals missed by 0.4 eV per atom on average, and a compound carries its elements' errors in proportion.", "The states at the Fermi level are averaged over about 0.1 eV.", "A label such as Y1 counts that element's sites, in the structure's order.", "The formation energy is relative to hcp Y (ferromagnetic in r²SCAN, unlike the real metal; the moments lower that metal by about 40 meV per Y atom), black P (measured enthalpies usually start from red P or else from white P, which lies higher), trigonal Se and orthorhombic S₈.", "Our list of phases has no other structure of this formula, so none was compared."], "structure": {"cell": {"a": 17.652, "b": 4.007, "c": 8.115, "beta": 104.4}, "sites": [["Y", "4i", 0.1639, 0, 0.599], ["Y", "4i", 0.1724, 0, 0.0704], ["Y", "4i", 0.4935, 0, 0.2597], ["P", "4i", 0.3339, 0, 0.168], ["Se", "2a", 0, 0, 0], ["Se", "4i", 0.3348, 0, 0.6661], ["S", "2c", 0, 0, 0.5]], "relaxed_in": "r²SCAN", "before_relaxation": {"source": "a calculated one from the Alexandria database", "space_group": "C2/m", "cell": {"a": 17.706, "b": 4.014, "c": 8.13, "beta": 104.41}, "sites": [["Y", "4i", 0.1638, 0, 0.5984], ["Y", "4i", 0.1724, 0, 0.0706], ["Y", "4i", 0.4934, 0, 0.2594], ["P", "4i", 0.3338, 0, 0.1679], ["Se", "2a", 0, 0, 0], ["Se", "4i", 0.3347, 0, 0.6665], ["S", "2c", 0, 0, 0.5]]}}, "values": {"formation_energy_eV_per_atom": -2.088, "energy_above_hull_meV_per_atom": 3, "cohesive_energy_eV_per_atom": 5.59, "band_gap_eV": 0.0, "states_at_fermi_level_per_eV_per_atom": 0.31, "unenhanced_sommerfeld_coefficient_mJ_per_K2_per_mol_of_atoms": 0.72, "density_g_per_cm3": 5.16, "volume_Å3_per_atom": 23.16, "magnetic_order": "none", "dimensions_of_bonding": 3, "is_polar": false, "nearest_neighbours_Å": {"Y–P": 2.73, "Y–S": 2.78, "Y–Se": 2.93}, "neighbours": {"Y1": "2 P at 2.75 Å, 1 S at 2.80 Å and 3 Se (1 at 2.93 and 2 at 2.94 Å) [YP₂SSe₃ octahedron, angles 86 to 94°]", "Y2": "3 P (1 at 2.76 and 2 at 2.77 Å) and 3 Se (1 at 2.95 and 2 at 2.96 Å) [YP₃Se₃ octahedron, angles 85 to 93°]", "Y3": "1 P at 2.73 Å, 2 S at 2.78 Å and 3 Se (2 at 2.93 and 1 at 2.94 Å) [YPS₂Se₃ octahedron, angles 86 to 93°]", "P": "6 Y at 2.73 to 2.77 Å", "Se1 and Se2": "6 Y at 2.93 to 2.96 Å", "S": "6 Y (4 at 2.78 and 2 at 2.80 Å)"}, "shortest_distances_of_other_pairs_Å": {"Y–Y": 3.79}, "lowest_mixture_of_other_formulas": [{"formula": "Y8P3Se4S", "space_group": "R-3m", "share_of_atoms": 0.667, "formation_energy_eV_per_atom": -2.081, "structure_is_from": "Alexandria"}, {"formula": "Y4PSe2S", "space_group": "P2/m", "share_of_atoms": 0.333, "formation_energy_eV_per_atom": -2.11, "structure_is_from": "Alexandria"}], "energy_above_that_mixture_meV_per_atom": 3}, "notes_on_the_results": {"notes": ["Through its 2 P, 3 Se and 1 S, Y1 shares edges with 12 Y, and corners with 6 Y (Y–P/S/Se–Y 178 to 180°). Through its 3 P and 3 Se, Y2 shares edges with 12 Y, and corners with 6 Y (Y–P/Se–Y 178 to 180°). Through its 1 P, 3 Se and 2 S, Y3 shares edges with 12 Y, and corners with 6 Y (Y–P/S/Se–Y 179 to 180°).", "The relaxed crystal is itself among the listed phases, one from Alexandria.", "No lower state came from starting with parallel spins."]}, "run_times": {"relaxation_and_ground_state": ["The learned potential PET-MAD, first guess at the structure, which DFT may not use (12 atoms): 13 s on 4 vCPUs (Intel Xeon).", "r²SCAN single point, 2 runs (12 atoms): 15 s (36 k-points, spin-polarised) and 19 s (135 k-points, light settings) on 4 vCPUs (AMD EPYC).", "r²SCAN single point, 3 runs (12 atoms): from 9 s (135 k-points, spin-polarised, light settings) to 10 s (288 k-points) on 16 vCPUs (AMD EPYC), summing to 28 s.", "r²SCAN relaxation, 2 runs (12 atoms): 13 s (135 k-points, 6 steps) and 20 s (288 k-points, 4 steps) on 16 vCPUs (AMD EPYC).", "r²SCAN single point with band energies (12 atoms, 160 k-points, bands at 225 k-points): 16 s on 16 vCPUs (AMD EPYC).", "Together these used 24 vCPU-minutes."]}}